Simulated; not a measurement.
{"formula": "KAg3S2", "space_group": "Fd-3m", "property": "Bader charges", "method": {"name": "r²SCAN, with Bader's analysis of the density", "program": "our DFT code", "known_error": "In our tests on over 100 crystals, our DFT code's and VASP's mean charges of an element differed by 0.01 e in the median, and by about 0.3 e at most, in perchlorates, where our DFT code's match a calculation with all the electrons."}, "notes": ["A Bader charge is not an oxidation state: in a salt it's usually smaller, and in an alloy it also counts how the atoms share the space.", "Our own script averages the atoms' charges, and gives any maximum of the density on a bond between two like atoms of a non-metal or metalloid to those atoms.", "The remaining notes are on the crystal's structure and ground state.", "r²SCAN puts Cu's and Ag's filled d levels too high, so such a compound's gap is typically 0.6 to 1.1 eV too narrow, and can close."], "values": {"mean_charges_e": {"K": 0.81, "Ag": 0.3, "S": -0.86}, "mean_basin_volumes_Å3": {"K": 19.9, "Ag": 21.5, "S": 28.1}}, "structure": {"origin_choice": 2, "cell": {"a": 13.109}, "sites": [["K", "16c", 0, 0, 0], ["Ag", "48f", 0.4634, 0.125, 0.125], ["S", "32e", 0.2448, 0.2448, 0.2448]], "relaxed_in": "r²SCAN", "starting_structure": "a calculated one from the Materials Project"}, "ground_state": {"method": "r²SCAN", "program": "our DFT code", "energy_above_hull_meV_per_atom": 17, "magnetic_order": "none"}, "run_times": {"this_property": ["Our DFT code, r²SCAN single point with Bader charges (24 atoms, 4×4×4 k-mesh): 31 s on 4 vCPUs (AMD EPYC)."]}}